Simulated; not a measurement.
{"material": "amorphous Si₅₃Ge₄₇ oxide", "family": "silicate glasses and oxynitrides", "design": {"base": "Si", "second": "Ge", "second_percent": 47, "third": null, "third_percent": 0, "fourth": null, "fourth_percent": 0, "nitrogen": 0}, "nominal_atomic_percent": {"Ge": 15.67, "O": 66.67, "Si": 17.67}, "method": "The learned potential PET-MAD-S 1.6 cooled 6 melts of about 102 atoms (starting temperature 4000 to 4300 K) at 88 to 94 K/ps, with its pressure corrected to DFT's, to 45% of their starting temperature, and then to 300 K in a few ps. r²SCAN+rVV10 then relaxed each glass's atoms and volume at 0 K. Springs kept the hot anions from pairing. So fast a quench leaves more disorder than a real glass has, and the composition may really crystallise or unmix. VASP then calculated the cells in r²SCAN+rVV10 at one k-point, without spin. A cell counts as relaxed if no force is over 0.15 eV/Å. A learned potential proposes how the ions follow a strain or a field, and directions in which it slides are pinned. That can leave one cell's modulus a fifth too high. The moduli are Voigt's averages, an upper bound. Neighbours are counted within 1.32 times the cation's usual distance to its three nearest anions, and their means are over the cations. The mean bond length averages each kind of bond's median. The formation energy is from the elements' crystals and molecules, whose runs had their own cutoff and k-meshes, with no correction. The electrons' responses are plain r²SCAN's. The spectrum is of independent electrons on a finer mesh, with the empty bands raised by HSE06's shift. Tauc's line is fitted where α is 30,000 to 200,000 per cm, and no gap is given where it ends well below the cells' lowest transitions. The index is at 633 nm, from ε∞ in a finite field, with that spectrum's dispersion.", "check_against_measurements": {"summary": "Against measurements on dense films and bulk glasses of oxides and oxynitrides, this method's mean error, and its root-mean-square error in a change, were: density 1% low and 5% (45 cases); Young's modulus 18% low and 21% (29 cases); index 1% high and 3% (34 cases); dielectric constant κ 3% low and 37% (76 cases); Tauc gap 13% low and 23% (31 cases, and 1 with no value). Over amorphous materials of all sorts, they were 1% high and 2% for 50 bond lengths, and 1% high and 13% for 53 coordination numbers. No formation energy or thermal conductivity was compared.", "properties": {"density": {"bar": "met", "least_change_taken_as_resolved": "12%"}, "Young's modulus": {"bar": "missed, with an error in a change of 21% (23% among films), against a bar of 11% and 64% for predicting no change", "least_change_taken_as_resolved": "26%"}, "refractive index": {"bar": "missed, with an error in a change of 4.1% among films, against a bar of 3.5% and 19% for predicting no change", "least_change_taken_as_resolved": "7%"}, "dielectric constant κ": {"bar": "missed, with an error in a change of 37% (45% among films), against a bar of 15% and 90% for predicting no change", "least_change_taken_as_resolved": "57%"}, "Tauc gap": {"bar": "missed, with an error in a change of 23%, against a bar of 9% and 39% for predicting no change", "least_change_taken_as_resolved": "26%"}, "mean bond length": {"bar": "missed, with an error in a change of 2.7% among films, against a bar of 2% and 22% for predicting no change", "least_change_taken_as_resolved": "4%"}, "mean coordination number": {"bar": "missed, with an error in a change of 13% (15% among films), against a bar of 10% and 69% for predicting no change", "least_change_taken_as_resolved": "17%"}}}, "density_g_per_cm3": {"mean": 2.84, "standard_error": 0.034, "cells": 6}, "youngs_modulus_gpa": {"mean": 53.725, "standard_error": 3.119, "cells": 6}, "refractive_index": {"mean": 1.522, "standard_error": 0.007, "cells": 4}, "static_dielectric_constant": {"mean": 4.364, "standard_error": 0.084, "cells": 4}, "tauc_gap_ev": {"mean": 5.744, "standard_error": 0.167, "cells": 4}, "mean_coordination": {"mean": 4.025, "standard_error": 0.009, "cells": 6}, "mean_bond_length_angstrom": {"mean": 1.681, "standard_error": 0.001, "cells": 6}, "formation_energy_ev_per_atom": {"mean": -2.37, "standard_error": 0.005, "cells": 6}, "reuss_lower_bound_on_youngs_modulus_gpa": 48.3, "neighbours": {"Ge": {"O": {"number": 4.052, "median_distance_angstrom": 1.747}}, "O": {"Ge": {"number": 0.953, "median_distance_angstrom": 1.747}, "Si": {"number": 1.059, "median_distance_angstrom": 1.622}}, "Si": {"O": {"number": 4.0, "median_distance_angstrom": 1.622}}}, "spectrum": {"note": "Near and below the gap it includes the defect states that so fast a quench leaves.", "photon_energy_ev": [4.7, 5.2, 5.7, 6.2, 6.7, 7.2, 7.7, 8.2, 8.7], "epsilon_2": [0.0, 0.0, 0.004, 0.057, 0.212, 0.493, 0.737, 0.902, 0.925]}, "notes_on_the_results": {"remarks": ["HSE06's highest filled and lowest empty levels at Γ, which may be a defect's, lie 5.53, 5.90, 5.62, 5.69 eV apart in the cells. It puts the six levels on each side of the gap 1.35 eV further apart, on average, than r²SCAN does.", "Tauc's line is fitted to the cells' mean r²SCAN spectrum of independent electrons, raised by that much, where α is 30,000 to 200,000 cm⁻¹. α first reaches 10,000 cm⁻¹ at 6.20 eV and 100,000 cm⁻¹ at 7.20 eV.", "The cells' own indices are 1.538, 1.529, 1.514, 1.507, and those cells' mean density is 2.842 g/cm³."]}, "run_times": ["melt and quench on the learned potential PET-MAD-S 1.6 (with VASP's single points, to correct its pressure), 6 runs (102 atoms): 4,072 to 15,612 s each on 4 vCPUs (AMD EPYC, Intel Xeon).", "r²SCAN+rVV10 relaxation in VASP, 6 runs (102 atoms): 857 to 1,751 s each on 16 vCPUs (AMD EPYC, Intel Xeon).", "r²SCAN response to a field in VASP, 4 runs (102 atoms): 2,394 to 3,246 s each on 16 vCPUs (AMD EPYC, Intel Xeon).", "r²SCAN+rVV10 force constants in VASP, 4 runs (102 atoms): 1,439 to 2,217 s each on 16 vCPUs (AMD EPYC, Intel Xeon).", "r²SCAN+rVV10 elastic constants in VASP, 6 runs (102 atoms): 2,041 to 5,028 s each on 16 vCPUs (AMD EPYC, Intel Xeon).", "HSE06 levels in VASP, 4 runs (102 atoms): 283 to 403 s each on 16 vCPUs (AMD EPYC).", "r²SCAN optical spectrum in VASP, 4 runs (102 atoms): 934 to 1,272 s each on 16 vCPUs (AMD EPYC).", "r²SCAN response to a field in VASP (again, by damped steps, as the Born charges had missed their sum rule) (102 atoms): 5,332 s on 16 vCPUs (AMD EPYC)."]}